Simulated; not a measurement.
{"formula": "KGdS2", "space_group": "R-3m", "property": "band gap", "method": {"name": "HSE06, without phonons or spin–orbit coupling", "program": "dft", "known_error": "In our tests on 150 semiconductors to which it gave 1 to 4 eV, HSE06 missed the measured gap by 0.3 eV on average, and was up to about 1 eV too narrow in ionic ones."}, "notes": ["Whether the gap is direct is judged in the zone of the magnetic cell, which is twice as large as the crystal's primitive cell and folds its bands.", "HSE06 with spin–orbit coupling isn't set up here for magnets.", "The remaining notes are on the crystal's structure and ground state.", "r²SCAN+rVV10 can choose the wrong magnetic order, or give one to a crystal that really has none."], "values": {"band_gap_eV": 3.24, "gap_type": "direct", "least_direct_gap_eV": 3.24, "band_gap_with_spin_orbit_eV": null}, "measured": ["The measured optical gap is 3.76 eV, at room temperature, from photoluminescence excitation spectra, on an Eu-doped single crystal, taken here to be of the form with space group R-3m (Jarý et al., Materials, 2015).", "A measured optical gap includes the effect of vibrations, which usually narrow it, by as much as 1 eV in the widest gaps. The exciton's binding lowers it too, and only some calculations include that. It can lie above a calculated one where the gap is indirect or forbidden, or where it is read from a Tauc plot, which depends on the kind of transition that is assumed.", "Measured on KGdS2 (R-3m): band gap 3.76 eV (doped, band edge in photoluminescence excitation)."], "structure": {"cell": {"a": 4.07, "c": 21.799}, "sites": [["K", "3a", 0, 0, 0], ["Gd", "3b", 0, 0, 0.5], ["S", "6c", 0, 0, 0.2353]], "relaxed_in": "r²SCAN+rVV10", "starting_structure": "a measured one from the Crystallography Open Database"}, "ground_state": {"method": "r²SCAN+rVV10", "program": "dft", "energy_above_hull_meV_per_atom": 0, "band_gap_eV": 2.65, "magnetic_order": "antiferromagnetic"}, "notes_on_the_results": {"notes": ["The remaining notes are on the crystal's structure and ground state.", "An estimate puts this formula's other structure higher. It rests on a stored DFT result in the DFT code's r²SCAN, shifted by a fit to the scale of the DFT code's r²SCAN+rVV10. Only the shift depends on a structure that a learned potential relaxed."]}, "run_times": {"this_property": ["HSE06 single point with band energies (8 atoms, 45 k-points, bands at 7 k-points, spin-polarised): 19 s on 16 vCPUs (AMD EPYC)."]}}